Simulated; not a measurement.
{"formula": "C15H16O4", "space_group": "P2_1", "property": "effective masses", "method": {"name": "r²SCAN+rVV10 without spin–orbit coupling or phonons, as the bare bands' conductivity masses, averaged over each edge's carriers at 300 K", "program": "The DFT code and BoltzTraP2 26.3.1", "known_error": "We have no test on crystals of molecules or on bands as narrow as its electrons', whose masses depend strongly on the functional, and whose real carriers often hop as small polarons."}, "notes": ["A carrier's mass is the harmonic mean over directions.", "The distance to the next band is the least at one k-point, among the states within 0.1 eV of the edge.", "Values are capped at 50 mₑ. A heavier mass is only rough, and the interpolation's noise can make it far too light.", "Coordinates of k are in the reciprocal axes of the conventional cell.", "The remaining notes are on the crystal's structure and ground state.", "In a crystal of molecules, the gap in r²SCAN+rVV10 was typically 35 to 45% narrower than by G₀W₀ in our tests."], "structure": {"cell": {"a": 4.849, "b": 8.444, "c": 15.434, "beta": 93.68}, "sites": [["C", "2a", 0.013, -0.004, 0.3684], ["C", "2a", 0.0171, 0.3282, 0.1515], ["C", "2a", 0.0305, 1, 0.8253], ["C", "2a", 0.0803, 0.5126, 0.5484], ["C", "2a", 0.0821, 0.117, 0.8953], ["C", "2a", 0.1084, 0.2537, 0.2947], ["C", "2a", 0.1049, 0.3793, 0.686], ["C", "2a", 0.2304, 0.1045, 0.3371], ["C", "2a", 0.2601, 0.426, 0.182], ["C", "2a", 0.2878, 0.4148, 0.5205], ["C", "2a", 0.3134, 0.2819, 0.6586], ["C", "2a", 0.3319, 0.3702, 0.2713], ["C", "2a", 0.3671, 0.3373, 0.9388], ["C", "2a", 0.405, 0.2992, 0.5756], ["C", "2a", 0.4578, 0.9541, 0.1068], ["H", "2a", 0.0276, 0.8124, 0.6609], ["H", "2a", 0.0189, 0.7861, 0.9146], ["H", "2a", -0.0114, 0.6025, 0.5052], ["H", "2a", 0.0338, 0.366, 0.7508], ["H", "2a", 0.1332, 0.0208, 0.7661], ["H", "2a", 0.18, 0.3919, 0.9604], ["H", "2a", 0.3556, 0.0441, 0.2909], ["H", "2a", 0.2815, 0.8953, 0.1335], ["H", "2a", 0.3702, 0.1436, 0.3912], ["H", "2a", 0.362, 0.4291, 0.4562], ["H", "2a", 0.4107, 0.4743, 0.1407], ["H", "2a", 0.406, 0.1932, 0.702], ["H", "2a", 0.3771, 0.0431, 0.0607], ["H", "2a", 0.4213, 0.5136, 0.8408], ["H", "2a", 0.4806, 0.2817, 0.9943], ["H", "2a", 0.4313, 0.7242, 0.4459], ["O", "2a", 0.0433, 0.6254, 0.0391], ["O", "2a", 0.0473, 0.7178, 0.7854], ["O", "2a", 0.2899, 0.2129, 0.8767], ["O", "2a", 0.4694, 0.9068, 0.6814]], "relaxed_in": "r²SCAN+rVV10", "starting_structure": "a measured one from the Crystallography Open Database"}, "values": {"electron_mass_mₑ": 10, "electron_masses_by_direction_mₑ": {"along a": 3.8, "normal to the ab plane": "over 50", "along b": "over 50"}, "electron_density_of_states_mass_mₑ": 9.5, "effective_density_of_conduction_states_at_300_K_per_cm3": 7.4e+20, "conduction_bottom_at": "zone-boundary point k = (0.5, 0, −0.5)", "distance_to_the_next_conduction_band_eV": 0.0, "hole_mass_mₑ": 2.9, "hole_masses_by_direction_mₑ": {"along a": 0.99, "along b": 43, "normal to the ab plane": "over 50"}, "hole_density_of_states_mass_mₑ": 5.4, "effective_density_of_valence_states_at_300_K_per_cm3": 3.2e+20, "valence_top_at": "zone-boundary point k = (0.5, 0, 0)", "distance_to_the_next_valence_band_eV": 0.0}, "ground_state": {"method": "r²SCAN+rVV10", "program": "dft", "energy_above_hull_meV_per_atom": 217, "magnetic_order": "none"}, "notes_on_the_results": {"notes": ["Electrons, whose edge lies at the zone-boundary point k = (0.5, 0, −0.5): 3.78 mₑ along a, 64 normal to the ab plane and 160 along b, with a harmonic mean of 10.5. Their density-of-states mass, with all bands and valleys, is 9.51 mₑ. At the edge's own wavevector, the next band lies 0.03 eV higher. Among the states within 0.1 eV of the edge, that vertical distance falls to zero.", "The valence band comes within 0.02 eV of its top at the zone-boundary point k = (0.5, 0, −0.5) too.", "Holes, whose edge lies at the zone-boundary point k = (0.5, 0, 0): 0.99 mₑ along a, 43.0 along b and over 24000 normal to the ab plane, with a harmonic mean of 2.90. Their band comes within 0.02 eV of that edge at the zone-boundary point k = (0.5, 0, −0.5), where the gap counts as direct. Their density-of-states mass, with all bands and valleys, is 5.43 mₑ. At the edge's own wavevector, the next band lies 0.04 eV lower. Among the states within 0.1 eV of the edge, that vertical distance falls to zero.", "The remaining notes are on the crystal's structure and ground state.", "Its volume ends 6% smaller than in the measured structure from which it began. The calculation leaves out thermal and zero-point expansion."]}, "run_times": {"this_property": ["r²SCAN+rVV10 single point with band energies, 5 runs (70 atoms, 16 k-points): from 13 s (bands at 30 k-points) to 3.9 min (bands at 320 k-points) on 16 vCPUs, summing to 11 min.", "BoltzTraP2, band interpolation and Boltzmann transport (70 atoms, 6 bands, 365 irreducible k-points): 3 s on 4 vCPUs (AMD EPYC).", "Together these used 3.0 vCPU-hours."]}}